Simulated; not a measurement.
{"formula": "BaGeAs2", "space_group": "I-42d", "property": "electronic permittivity and Born charges", "method": {"name": "HSE06 perturbation theory, with the ions held, on the structure from r²SCAN+rVV10", "program": "dft", "known_error": "In our tests of HSE06 on 19 crystals without moments, the electronic permittivity was typically 2% from the measured one, and at worst 35% too low."}, "notes": ["The structure's stability wasn't tested in HSE06."], "caution": "Some of these results are doubtful; see the notes after them.", "values": {"electronic_permittivity": null, "refractive_index": null, "principal_refractive_indices": null, "birefringence": null, "reflectance_below_the_gap": null, "electronic_polarisability_Å3_per_formula_unit": null, "electronic_permittivity_tensor": null, "born_charges_e": null}, "structure": {"cell": {"a": 7.458, "c": 8.034}, "sites": [["Ba", "4a", 0, 0, 0], ["Ge", "4b", 0, 0, 0.5], ["As", "8d", 0.3405, 0.25, 0.125]], "relaxed_in": "r²SCAN+rVV10", "starting_structure": "a calculated one from the Alexandria database"}, "ground_state": {"method": "r²SCAN+rVV10", "program": "dft", "energy_above_hull_meV_per_atom": 43, "magnetic_order": "none"}, "notes_on_the_results": {"notes": ["Those differ slightly, which adds to the error of any difference between the runs, and can by itself fail a check.", "The numbers that follow are only as calculated, and are too unsure to count as results. The response to a field didn't converge with the k-points of our usual mesh, and no finer one was run.", "Electronic permittivity ε∞, with the ions held: 10.44 in the plane of a and b and 8.64 along c, with a mean of 9.84. Well below the gap and above the vibrations, the mean gives a refractive index of 3.137, and the birefringence is 0.291, with the lower index for a field along c.", "Born charges in e, as means over directions: Ba +2.69 (principal values +2.23, +2.92 and +2.92), Ge +2.39 (principal values +1.48, +2.85 and +2.85), As −2.54 (principal values −3.19, −2.64 and −1.80).", "Where the gap without exact exchange is narrow or closed, as it is here, HSE06's electronic permittivity can be far off.", "The remaining notes are on the crystal's structure and ground state.", "In r²SCAN+rVV10, a gap as narrow as this crystal's is often half the real one, or less."]}, "run_times": {"this_property": ["HSE06 single point (8 atoms, 32 k-points): 28 s on 16 vCPUs (Intel Xeon).", "HSE06 DFPT permittivity and Born charges with their ground state (8 atoms, 32 k-points): 11 min on 16 vCPUs (Intel Xeon).", "r²SCAN DFPT permittivity and Born charges with their ground state (8 atoms, 32 k-points): 3.6 min on 4 vCPUs (Intel Xeon).", "r²SCAN DFPT permittivity and Born charges with their ground state (8 atoms, 192 k-points, 8×8×8 k-mesh for the density and further k-points of its own for the field's response): 2.6 min on 16 vCPUs (Intel Xeon).", "Together these used 4.0 vCPU-hours."]}}